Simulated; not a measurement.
{"formula": "Ti3Ir", "space_group": "Pm-3n", "property": "a calculation that gave no result", "of": "the elastic constants, and the bulk, shear and Young's moduli, in a hybrid", "method": {"name": "small strains in a hybrid, starting from the crystal as relaxed in r²SCANh", "program": "dft", "in_general": "The crystal is strained slightly along each independent direction, in the hybrid that relaxed it and its own magnetic order. Each cell's atoms are relaxed on a coarse k-mesh, and r²SCAN's change of stress on a fine one corrects for that, except in a magnetic or correlated insulator, or where a strain nearly closes r²SCAN's gap. The moduli are Hill's means at 0 K. The DFT code relaxes the crystal and each strained cell's atoms, and gives the stresses. Our own scripts combine them and fit the constants."}, "notes": ["Its times may leave out other runs that it had begun."], "structure": {"cell": {"a": 4.996}, "sites": [["Ti", "6c", 0.25, 0, 0.5], ["Ir", "2a", 0, 0, 0]], "relaxed_in": "r²SCANh", "starting_structure": "a measured one from the Crystallography Open Database"}, "notes_on_the_results": {"notes": ["The electrons did not reach self-consistency."]}, "run_times": {"this_calculation": ["r²SCAN relaxation in a fixed cell for the elastic constants, 2 runs (8 atoms, 14×14×14 k-mesh, spin-polarised): 28 s (1 step) and 5.9 min (4 steps) on 16 vCPUs.", "r²SCAN relaxation in a fixed cell for the elastic constants, with its SCF unconverged, 4 runs (8 atoms, 14×14×14 k-mesh, spin-polarised, 1 step): 5.5 to 13 min each on 16 vCPUs, summing to 43 min.", "Together these used 13 vCPU-hours."]}}